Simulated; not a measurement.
{"formula": "TiTaGaC", "space_group": "P6_3mc", "property": "surface energy and work function", "of": {"face": "(1 0 -1 0)", "termination": "Ga (out of TiTaGa), with TiTa (out of TiTaGa) at 0.89 Å and 2 C at 1.78 Å beneath it as cut"}, "method": {"name": "r²SCAN on a slab", "program": "dft", "known_error": "In our r²SCAN tests, work functions were 0.2 eV too low on average and up to 0.7 (37 faces of 16 crystals), and five elements' mean surface energies within 21% of measurement; compounds' are untested."}, "notes": ["The surface stress is rough: in our test on one face of a metal, it went from 0.8 to 1.9 N/m with the mesh and the thickness.", "The cut isn't flat, but goes round some atoms.", "The cut breaks 9.6 Ga–Ga (3.08 Å), 9.6 Ta–Ta (3.08 Å), 9.6 Ti–Ta (2.98 Å), 9.6 Ti–Ti (3.08 Å), 4.8 Ta–C (2.18 Å), 4.8 Ta–Ga (2.83 Å), 4.8 Ti–C (2.11 Å) and 4.8 Ti–Ga (2.79 Å) bonds per nm², for the two new faces together.", "The slab is bare and stoichiometric. A learned potential (PET-OMat) chose its cut and starting positions, from which r²SCAN relaxed it. A reconstruction may have been missed, and no other thickness was tried.", "The values leave out spin–orbit coupling."], "values": {"surface_energy_J_per_m2": 2.14, "work_function_eV": 4.11, "tensile_surface_stress_averaged_over_directions_N_per_m": 1.7, "outer_atoms_move_out_from_slab_middle_A": {"Ga": -0.25}}, "structure": {"cell": {"a": 3.077, "c": 13.481}, "sites": [["Ti", "2b", "1/3", "2/3", 0], ["Ta", "2b", "1/3", "2/3", 0.3222], ["Ga", "2b", "1/3", "2/3", 0.6591], ["C", "2a", 0, 0, 0.4156]], "relaxed_in": "r²SCAN", "starting_structure": "a calculated one from the Open Quantum Materials Database", "slab": {"atoms": 32, "thickness_A": 10.7, "surface_cell": {"a": 3.08, "b": 13.48, "gamma": 90.0}}}, "ground_state": {"method": "r²SCAN", "program": "dft", "energy_above_hull_meV_per_atom": 0, "magnetic_order": "none"}, "run_times": {"this_property": ["The learned potential PET-OMat, first guess at the structure, which DFT may not use (8 atoms): 8 s on 4 vCPUs (AMD EPYC).", "The learned potential PET-OMat, screening and relaxations of candidate slabs, 3 runs (at most 112 atoms): from 38 s (1 face) to 3.3 min (13 faces) on 16 vCPUs (Intel Xeon), summing to 4.8 min.", "r²SCAN relaxation in a fixed cell (8 atoms, 144 k-points, cell with vacuum, 4 steps): 20 s on 4 vCPUs (Intel Xeon).", "r²SCAN relaxation in a fixed cell, 3 runs (cell with vacuum, 6 steps): from 70 s (32 atoms, 36 k-points) to 4.6 min (64 atoms, 18 k-points) on 16 vCPUs (Intel Xeon), summing to 7.6 min.", "r²SCAN single point, 4 runs (8 atoms): from 21 s (324 k-points, cell with vacuum) to 3.0 min (1,800 k-points) on 4 vCPUs (Intel Xeon), summing to 5.9 min.", "r²SCAN single point, 4 runs: from 62 s (32 atoms, 90 k-points, cell with vacuum) to 5.2 min (64 atoms, 36 k-points, cell with vacuum) on 16 vCPUs (Intel Xeon), summing to 9.0 min.", "Together these used 6.1 vCPU-hours.", "These runs were for 4 cuts of its faces together."]}}